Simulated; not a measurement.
{"formula": "LaBiF6", "space_group": "Amm2", "property": "phonon spectrum", "method": {"name": "harmonic phonons by finite displacements in r²SCAN", "program": "Our DFT code for the forces and phonopy 4.13 for the interpolation, with our own scripts for the force constants and sums", "known_error": "In our tests of r²SCAN, 11 of 136 crystals with a measured structure had an imaginary mode, and in 7 crystals whose lowest mode was at 20i to 73i cm⁻¹, VASP's lay within 9 cm⁻¹ of it."}, "notes": ["The force constants are from frozen waves at 12 distinct wavevectors, on a superlattice that is at least 15 Å across.", "The LO–TO splitting is from Born charges and ε∞ found by perturbation theory in our DFT code with r²SCAN.", "The optical frequencies at Γ are without the shift of the longitudinal modes.", "The zone's boundary is listed only where a wave doubles the cell.", "The dispersion's lines are in the reciprocal axes of the conventional cell, and run from Γ up to the wave that doubles the primitive cell. A point with * is interpolated, which is least sure for the lowest branches, and can make a real mode imaginary. At ζ = 0 the longitudinal modes have their shift for that direction. A mode with * that lies below the lowest calculated one may be the interpolation's own error.", "A negative frequency is an imaginary one.", "Wavevectors q are in the reciprocal axes of the conventional cell.", "The vibrations are calculated without spin–orbit coupling, which can shift them with such heavy atoms.", "The remaining notes are on the crystal's structure and ground state.", "Without spin–orbit coupling, the gap in r²SCAN of a compound of Pb, Bi or Po can be far wider than the real one, as it is in PbTe and Bi₂Te₃.", "With spin–orbit coupling a gap in r²SCAN is usually too narrow, so it needn't be nearer the real one than the gap without."], "caution": "Some of these results are doubtful; see the notes after them.", "structure": {"cell": {"a": 7.31, "b": 3.891, "c": 7.818}, "sites": [["La", "2a", 0, 0, 0], ["Bi", "2b", 0.5, 0, 0.4684], ["F", "2a", 0, 0, 0.6919], ["F", "2b", 0.5, 0, 0.752], ["F", "4c", 0.1796, 0, 0.3885], ["F", "4c", 0.3282, 0, 0.0594]], "relaxed_in": "r²SCAN", "starting_structure": "a calculated one, made by putting other elements into a structure from the Materials Project or the Crystallography Open Database and relaxing it with the learned potential PET-OMat"}, "values": {"has_imaginary_modes": true, "most_imaginary_frequency_cm-1": -27, "most_imaginary_at": "Γ", "highest_frequency_cm-1": 465, "optical_frequencies_at_gamma_cm-1": [-27, 53, 93, 125, 152, 168, 179, 194, 200, 212, 224, 248, 266, 279, 287, 317, 320, 327, 358, 366, 438], "highest_longitudinal_frequency_at_gamma_cm-1": 460, "frequencies_at_zone_boundary_cm-1": {"q = (0, 0, 1)": [-27, -13, 83, 96, 107, 120, 142, 145, 165, 192, 193, 208, 209, 223, 258, 276, 294, 297, 308, 314, 326, 376, 432, 465], "q = (1/2, 0, 1)": [-26, 96, 100, 106, 112, 120, 125, 132, 154, 196, 209, 219, 219, 246, 267, 272, 289, 297, 305, 320, 329, 356, 439, 462], "q = (1/2, 0, 0)": [-22, 32, 37, 60, 91, 92, 108, 170, 178, 185, 197, 208, 243, 254, 256, 283, 309, 309, 316, 325, 337, 358, 419, 454], "q = (1/2, 1/2, 1/2)": [49, 77, 88, 95, 116, 117, 130, 152, 153, 172, 197, 223, 237, 244, 262, 270, 279, 283, 320, 321, 339, 370, 406, 413], "q = (0, 1/2, 1/2)": [53, 77, 88, 102, 116, 127, 137, 145, 158, 164, 180, 216, 218, 248, 255, 264, 284, 284, 312, 316, 339, 356, 414, 434]}, "dispersion_cm-1": {"(ζ, 0, 0)": {"ζ = 0": [-27, 0, 0, 0, 53, 125, 125, 165, 179, 180, 200, 210, 224, 248, 256, 276, 287, 317, 320, 327, 359, 366, 433, 438], "ζ = 1/8*": [-25, 9, 17, 30, 52, 121, 124, 166, 178, 181, 201, 208, 225, 249, 261, 274, 287, 315, 322, 327, 358, 363, 428, 443], "ζ = 1/4*": [-23, 18, 36, 47, 59, 111, 121, 168, 177, 183, 204, 205, 230, 251, 267, 275, 286, 312, 324, 328, 354, 359, 423, 449], "ζ = 3/8*": [-22, 26, 42, 52, 80, 99, 114, 169, 177, 184, 200, 207, 237, 254, 260, 284, 293, 310, 325, 326, 342, 358, 420, 453], "ζ = 1/2": [-22, 32, 37, 60, 91, 92, 108, 170, 178, 185, 197, 208, 243, 254, 256, 283, 309, 309, 316, 325, 337, 358, 419, 454]}, "(0, ζ, 0)": {"ζ = 0": [0, 0, 0, 53, 72, 93, 152, 168, 179, 194, 200, 212, 220, 224, 266, 279, 283, 317, 320, 327, 359, 366, 421, 438], "ζ = 1/4*": [47, 48, 69, 89, 104, 136, 141, 160, 164, 172, 197, 214, 223, 233, 254, 257, 275, 301, 313, 334, 350, 369, 410, 439], "ζ = 1/2": [52, 83, 94, 99, 116, 124, 127, 152, 168, 175, 202, 207, 216, 239, 241, 251, 283, 284, 309, 315, 341, 360, 420, 434], "ζ = 3/4*": [43, 78, 85, 101, 106, 121, 137, 160, 175, 179, 194, 199, 216, 228, 246, 250, 286, 288, 302, 328, 330, 370, 427, 450], "ζ = 1": [-27, -13, 83, 96, 107, 120, 142, 145, 165, 192, 193, 208, 209, 223, 258, 276, 294, 297, 308, 314, 326, 376, 432, 465]}, "(0, 0, ζ)": {"ζ = 0": [-27, 0, 0, 0, 53, 93, 125, 152, 168, 194, 200, 212, 223, 248, 266, 268, 279, 287, 317, 320, 350, 366, 438, 460], "ζ = 1/6*": [-29, 11, 25, 26, 66, 92, 127, 148, 166, 195, 199, 212, 222, 247, 266, 272, 280, 284, 317, 321, 345, 367, 441, 459], "ζ = 1/4*": [-29, 15, 35, 40, 77, 90, 129, 144, 164, 196, 199, 212, 220, 245, 266, 276, 282, 282, 317, 321, 340, 369, 444, 457], "ζ = 1/2": [-26, 21, 64, 80, 85, 111, 126, 139, 155, 196, 196, 211, 220, 236, 269, 272, 288, 288, 316, 322, 323, 372, 446, 458], "ζ = 3/4*": [-26, 9, 85, 87, 109, 110, 136, 146, 154, 193, 194, 209, 220, 222, 262, 273, 292, 298, 307, 314, 325, 375, 437, 464], "ζ = 1": [-27, -13, 83, 96, 107, 120, 142, 145, 165, 192, 193, 208, 209, 223, 258, 276, 294, 297, 308, 314, 326, 376, 432, 465]}}, "density_of_states": {"bin_width_cm-1": 25, "percent_of_modes": [0, 2, 5, 8, 8, 6, 8, 6, 7, 7, 7, 8, 8, 5, 4, 0, 3, 5, 1], "percent_imaginary": 0.5}, "mean_frequency_cm-1": null, "zero_point_energy_meV_per_atom": null, "vibrational_entropy_J_per_K_mol_atoms": null, "isochoric_heat_capacity_J_per_K_mol_atoms": null}, "ground_state": {"method": "r²SCAN", "program": "our DFT code", "energy_above_hull_meV_per_atom": 22, "magnetic_order": "none"}, "notes_on_the_results": {"notes": ["There are imaginary modes at 6 of the 12 wavevectors that were calculated. The lowest calculated mode is 27i cm⁻¹ at Γ. It has 53% of its kinetic energy on Bi, 29% on F and 17% on La, and moves the atoms mostly along b. F moves furthest. So the crystal would distort at 0 K, unless zero-point motion prevents it. Heat can make such a structure stable, which harmonic phonons can't show.", "The sums over the modes don't count as values, since they need every mode to be real. With every imaginary mode, which is 0.5% of all, taken as a real one of the same size, the sums over the zone give a mean frequency of 221 cm⁻¹, a zero-point energy of 41.1 meV per atom, and at 298 K an entropy of 28.8 and a heat capacity of 22.3 J/(K·mol of atoms). The lowest gap in the spectrum runs from 376 to 405 cm⁻¹."]}, "run_times": {"this_property": ["Our DFT code, r²SCAN single point, 67 runs: from 12 s (8 atoms, 128 k-points) to 36 s (16 atoms, 64 k-points) on 4 vCPUs (AMD EPYC), summing to 24 min.", "Our DFT code, r²SCAN single point, 78 runs (32 atoms, 32 k-points): 14 to 25 s each on 16 vCPUs (AMD EPYC), summing to 22 min.", "Our DFT code, r²SCAN DFPT permittivity and Born charges with their ground state (8 atoms, 108 k-points, further k-points of its own for the field's response): 8 s on 16 vCPUs (AMD EPYC).", "phonopy, phonon spectrum and thermal properties from given force constants (8 atoms): 3 s on 4 vCPUs (AMD EPYC).", "phonopy, phonon density of states from given force constants (8 atoms): 2 s on 4 vCPUs (AMD EPYC).", "phonopy, phonon dispersion from given force constants (8 atoms): 1 s on 4 vCPUs (AMD EPYC).", "Together these used 7.6 vCPU-hours."]}}